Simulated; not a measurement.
{"material": "amorphous Ti₂Y₂O₇ on Ge", "family": "amorphous insulators on silicon, germanium and other cubic channels", "design": {"channel": "Ge", "host": "Ti", "guest": "Y", "share": 0.5, "nitrogen": 0}, "what": "one periodic stack of amorphous Ti₂Y₂O₇ and Ge(001), with two interfaces", "formula": "Ti22Y22Ge88O93", "method": "A stack is periodic, with two abrupt interfaces on Ge(001), and has no native oxide, interlayer, hydrogen or fixed charge. The insulator has just enough extra anions to take the electrons of the faces' cut bonds. The insulator was melted and quenched between the faces by the learned potential PET-MAD, with every mass set to 25 u, under restraints that keep the channel whole, its back bonds free of anions, the anions apart and the film unpolarised. Then r²SCAN relaxed it for up to about eight steps at one k-point, with the channel's inner planes held, and lined up the two sides by the potentials at their atoms. The insulator's edges are medians over 6 cells of the glass alone, which PET-MAD quenched and r²SCAN relaxed. They are from PBE0 with 1/ε∞ of exact exchange, in one snapshot of PET-MAD's zero-point and 300 K vibrations. The channel's edges are HSE06's at r²SCAN's lattice, with the valence edge raised as spin–orbit coupling raises r²SCAN's. The code is our DFT code, but for the channel's lattice and spin–orbit shift and the glass's ε∞, which are VASP's.", "check_against_measurements": {"summary": "This method failed its check, against internal photoemission from one group on 12 channels and photoemission from seven groups on silicon. Between channels, a change in the insulator's conduction edge over the channel's valence edge was 0.68 eV off (root mean square), where 0.5 was allowed and predicting no change gives 0.70. A change of insulator was 0.69 eV off for electrons, against 0.64, and 0.87 for holes, against 0.92. Without silica, both were about twice as far off as predicting no change. Against internal photoemission, the conduction edges of insulators other than silica lay 0.5 eV too low on silicon, on average, and 0.5 eV too high on germanium. Barriers for holes were 0.7 eV too high on average, and Al₂O₃'s and HfO₂'s on silicon 0.9 to 2.3 eV too high. Nine of the alloy channels weren't compared, SiGe among them. The channel's gap, which the barrier for electrons subtracts, is unchecked, as are the density, the permittivity and the bonds.", "properties": {}}, "caveats": ["The potential feels no long-range field, and it sets where the ions near the interface end up, and so the interface's dipole. Melting eight pairs again in r²SCAN moved their mean barriers by up to 0.7 eV, and the standard errors leave that out.", "A stack has a gap if r²SCAN gives it over 0.3 eV at its one k-point. The others are averaged in, and the mean is unsound if they are the majority.", "By our own rule, a cell is partly crystallised if its cations' strongest Bragg peak is over half a perfect crystal's. Glassy ones have 0.15 to 0.4 of it, and some lie between.", "The hybrid's gaps of these glasses can miss those of real films by about 2 eV either way. Silica's is 9.9 eV against a measured 8.9 (Afanas'ev and Stesmans, 2000)."], "this_stack": {"electron_barrier_ev": 1.672, "hole_barrier_ev": 2.932, "r2scan_gap_at_one_k_point_ev": 0.834}, "mean_of_all_stacks": {"electron_barrier_ev": 1.847, "hole_barrier_ev": 2.757, "percent_with_a_gap": 100.0}, "partly_crystallised": false, "strongest_bragg_peak_of_the_cations": 0.255, "mean_atom_of_the_channel_faces": {"bonds_to_insulator_anions": 2.0, "bonds_to_insulator_cations": 0.0, "bonds_along_the_face": 0.0, "share_with_under_four_bonds": 0.0}, "largest_force_left_ev_angstrom": 0.122, "quench_ps": 13.8, "structure_from_learned_potential": {"lattice_angstrom": [[11.361, 0.0, 0.0], [0.0, 11.361, 0.0], [0.0, 0.0, 31.662]], "sites_fractional": [["Ge", 0.0187, 0.0338, 0.4467], ["Ge", 0.2309, 0.2368, 0.4494], ["Ge", 0.9814, 0.5031, 0.4445], ["Ge", 0.2714, 0.7829, 0.4505], ["Ge", 0.4811, 0.9905, 0.452], ["Ge", 0.7661, 0.2803, 0.452], ["Ge", 0.5222, 0.5215, 0.4504], ["Ge", 0.7295, 0.7325, 0.4535], ["Ge", 0.1277, 0.3839, 0.405], ["Ge", 0.3741, 0.1263, 0.405], ["Ge", 0.1304, 0.8863, 0.4045], ["Ge", 0.3802, 0.6356, 0.407], ["Ge", 0.6254, 0.3818, 0.4046], ["Ge", 0.8724, 0.1376, 0.4048], ["Ge", 0.6226, 0.8776, 0.4081], ["Ge", 0.8676, 0.6381, 0.4021], ["Ge", 0.0025, 0.2562, 0.3595], ["Ge", 0.2525, 0.0046, 0.3583], ["Ge", 0.0037, 0.7574, 0.3603], ["Ge", 0.2565, 0.5068, 0.3613], ["Ge", 0.5011, 0.2524, 0.361], ["Ge", 0.7501, 0.0015, 0.3621], ["Ge", 0.5033, 0.7537, 0.3601], ["Ge", 0.7509, 0.5021, 0.3585], ["Ge", 0.125, 0.125, 0.314], ["Ge", 0.375, 0.375, 0.314], ["Ge", 0.125, 0.625, 0.314], ["Ge", 0.375, 0.875, 0.314], ["Ge", 0.625, 0.125, 0.314], ["Ge", 0.875, 0.375, 0.314], ["Ge", 0.625, 0.625, 0.314], ["Ge", 0.875, 0.875, 0.314], ["Ge", 0.0, 0.0, 0.2691], ["Ge", 0.25, 0.25, 0.2691], ["Ge", 0.0, 0.5, 0.2691], ["Ge", 0.25, 0.75, 0.2691], ["Ge", 0.5, 0.0, 0.2691], ["Ge", 0.75, 0.25, 0.2691], ["Ge", 0.5, 0.5, 0.2691], ["Ge", 0.75, 0.75, 0.2691], ["Ge", 0.125, 0.375, 0.2243], ["Ge", 0.375, 0.125, 0.2243], ["Ge", 0.125, 0.875, 0.2243], ["Ge", 0.375, 0.625, 0.2243], ["Ge", 0.625, 0.375, 0.2243], ["Ge", 0.875, 0.125, 0.2243], ["Ge", 0.625, 0.875, 0.2243], ["Ge", 0.875, 0.625, 0.2243], ["Ge", 0.0, 0.25, 0.1794], ["Ge", 0.25, 0.0, 0.1794], ["Ge", 0.0, 0.75, 0.1794], ["Ge", 0.25, 0.5, 0.1794], ["Ge", 0.5, 0.25, 0.1794], ["Ge", 0.75, 0.0, 0.1794], ["Ge", 0.5, 0.75, 0.1794], ["Ge", 0.75, 0.5, 0.1794], ["Ge", 0.125, 0.125, 0.1346], ["Ge", 0.375, 0.375, 0.1346], ["Ge", 0.125, 0.625, 0.1346], ["Ge", 0.375, 0.875, 0.1346], ["Ge", 0.625, 0.125, 0.1346], ["Ge", 0.875, 0.375, 0.1346], ["Ge", 0.625, 0.625, 0.1346], ["Ge", 0.875, 0.875, 0.1346], ["Ge", 0.0026, 0.9957, 0.0899], ["Ge", 0.2497, 0.2534, 0.0875], ["Ge", 0.9965, 0.5055, 0.0883], ["Ge", 0.2509, 0.75, 0.0877], ["Ge", 0.5046, 0.0007, 0.0864], ["Ge", 0.7486, 0.2487, 0.0872], ["Ge", 0.5031, 0.4983, 0.092], ["Ge", 0.7485, 0.756, 0.0885], ["Ge", 0.1222, 0.3865, 0.0427], ["Ge", 0.3838, 0.132, 0.0423], ["Ge", 0.1267, 0.8763, 0.0419], ["Ge", 0.3864, 0.6246, 0.0471], ["Ge", 0.62, 0.3797, 0.0444], ["Ge", 0.8756, 0.1144, 0.0448], ["Ge", 0.635, 0.8817, 0.039], ["Ge", 0.8725, 0.633, 0.0438], ["Ge", 0.0152, 0.2285, 0.0034], ["Ge", 0.2419, 0.0205, 0.0006], ["Ge", 0.986, 0.7665, 0.9957], ["Ge", 0.2728, 0.4994, 0.9994], ["Ge", 0.4741, 0.2869, 0.9963], ["Ge", 0.7833, 0.9818, 0.9911], ["Ge", 0.5264, 0.7283, 0.0009], ["Ge", 0.731, 0.5205, 0.0014], ["O", 0.46, 0.7765, 0.9529], ["Ti", 0.3823, 0.0252, 0.6891], ["O", 0.8857, 0.8174, 0.73], ["O", 0.9826, 0.8426, 0.5647], ["O", 0.0678, 0.9592, 0.7566], ["O", 0.8622, 0.5272, 0.7524], ["Ti", 0.0012, 0.9445, 0.7028], ["Y", 0.8695, 0.002, 0.7882], ["O", 0.0607, 0.8207, 0.6702], ["O", 0.6207, 0.6171, 0.9807], ["O", 0.2498, 0.5668, 0.6448], ["O", 0.8773, 0.0516, 0.7155], ["O", 0.9411, 0.9808, 0.4898], ["O", 0.6367, 0.6153, 0.4718], ["Y", 0.9273, 0.094, 0.8981], ["O", 0.5096, 0.2448, 0.5835], ["Ti", 0.8648, 0.9024, 0.5313], ["Y", 0.9146, 0.7544, 0.8818], ["O", 0.524, 0.0211, 0.964], ["O", 0.1714, 0.7186, 0.7365], ["O", 0.7148, 0.7371, 0.895], ["Ti", 0.5269, 0.3361, 0.7825], ["Y", 0.111, 0.4287, 0.6064], ["O", 0.0289, 0.7072, 0.9455], ["O", 0.7709, 0.0547, 0.9426], ["O", 0.7929, 0.2297, 0.88], ["O", 0.8209, 0.6639, 0.8252], ["O", 0.9895, 0.5688, 0.8793], ["O", 0.5733, 0.9548, 0.8864], ["O", 0.9666, 0.1226, 0.8287], ["O", 0.0588, 0.0556, 0.666], ["O", 0.2276, 0.6136, 0.8769], ["O", 0.1097, 0.0832, 0.9089], ["O", 0.7967, 0.4526, 0.8562], ["Ti", 0.3919, 0.1954, 0.8492], ["O", 0.5503, 0.233, 0.8465], ["Ti", 0.2571, 0.2942, 0.7557], ["O", 0.8765, 0.3919, 0.4627], ["O", 0.1022, 0.439, 0.9396], ["O", 0.2309, 0.2939, 0.5817], ["Y", 0.0258, 0.2249, 0.6984], ["O", 0.387, 0.4071, 0.7527], ["Ti", 0.3193, 0.6386, 0.5981], ["O", 0.7378, 0.2663, 0.5069], ["Y", 0.2156, 0.9651, 0.875], ["O", 0.3433, 0.3696, 0.9774], ["O", 0.2114, 0.7586, 0.5938], ["O", 0.0365, 0.6116, 0.7939], ["Ti", 0.7207, 0.839, 0.7212], ["O", 0.4136, 0.8829, 0.7134], ["O", 0.4209, 0.746, 0.6308], ["O", 0.9848, 0.5421, 0.5798], ["O", 0.2776, 0.911, 0.7987], ["O", 0.5517, 0.2693, 0.9504], ["Y", 0.1773, 0.7386, 0.8078], ["O", 0.7017, 0.3885, 0.7898], ["O", 0.994, 0.5563, 0.4961], ["Ti", 0.5404, 0.7382, 0.6706], ["Ti", 0.0664, 0.2528, 0.8197], ["Ti", 0.5146, 0.2471, 0.6423], ["O", 0.3764, 0.8864, 0.4715], ["O", 0.752, 0.474, 0.6778], ["Ti", 0.9041, 0.5363, 0.8127], ["O", 0.8939, 0.8778, 0.9717], ["O", 0.7641, 0.0007, 0.5555], ["Y", 0.6965, 0.1362, 0.7152], ["Y", 0.9079, 0.3967, 0.91], ["O", 0.4644, 0.5871, 0.8867], ["Ti", 0.1145, 0.5821, 0.9181], ["Ti", 0.8031, 0.3546, 0.6441], ["Y", 0.3799, 0.3849, 0.5476], ["O", 0.5354, 0.4175, 0.6511], ["O", 0.1936, 0.3675, 0.8015], ["Ti", 0.605, 0.511, 0.6128], ["O", 0.9652, 0.3358, 0.6431], ["Y", 0.6193, 0.1443, 0.9083], ["O", 0.6252, 0.7168, 0.7303], ["Ti", 0.1443, 0.2138, 0.542], ["Y", 0.8811, 0.4319, 0.5367], ["Y", 0.333, 0.4877, 0.8344], ["Y", 0.6434, 0.5803, 0.8527], ["Ti", 0.3637, 0.6811, 0.9111], ["O", 0.5414, 0.0653, 0.4944], ["O", 0.2947, 0.1009, 0.7319], ["O", 0.3231, 0.3165, 0.8761], ["O", 0.1316, 0.0727, 0.5632], ["Y", 0.461, 0.7575, 0.7685], ["O", 0.9656, 0.2408, 0.9509], ["O", 0.2609, 0.6058, 0.9567], ["O", 0.4242, 0.65, 0.7046], ["O", 0.7422, 0.4265, 0.5928], ["Y", 0.1191, 0.9366, 0.6092], ["O", 0.1078, 0.1935, 0.7609], ["Ti", 0.2059, 0.0385, 0.7757], ["O", 0.9376, 0.3498, 0.8045], ["O", 0.3402, 0.6499, 0.8003], ["O", 0.3734, 0.2698, 0.6617], ["O", 0.6344, 0.6469, 0.6377], ["O", 0.1942, 0.7296, 0.4923], ["O", 0.7581, 0.1642, 0.7873], ["O", 0.0714, 0.8412, 0.8571], ["O", 0.2847, 0.9571, 0.9523], ["O", 0.589, 0.7589, 0.8223], ["O", 0.2833, 0.9624, 0.6515], ["O", 0.401, 0.2245, 0.7893], ["Y", 0.9973, 0.6606, 0.7267], ["O", 0.8169, 0.9233, 0.8519], ["O", 0.2401, 0.5371, 0.561], ["Ti", 0.7924, 0.2842, 0.8232], ["O", 0.2689, 0.2752, 0.5017], ["Y", 0.0837, 0.6765, 0.5433], ["O", 0.0163, 0.3087, 0.5503], ["O", 0.6028, 0.3114, 0.7294], ["O", 0.3494, 0.8216, 0.8856], ["O", 0.8038, 0.4683, 0.958], ["O", 0.1144, 0.1426, 0.4714], ["O", 0.2185, 0.1231, 0.8271], ["Y", 0.368, 0.4584, 0.6878], ["Ti", 0.4444, 0.9408, 0.9287], ["Ti", 0.7568, 0.4121, 0.7323], ["O", 0.7036, 0.2296, 0.6475], ["O", 0.4646, 0.4431, 0.4918], ["O", 0.3868, 0.0799, 0.8906], ["O", 0.1891, 0.3548, 0.7073], ["O", 0.5248, 0.0988, 0.6751], ["O", 0.8422, 0.2904, 0.7135], ["O", 0.7916, 0.7812, 0.5012], ["O", 0.6484, 0.8678, 0.6717], ["Ti", 0.6679, 0.851, 0.8601], ["O", 0.1551, 0.1533, 0.9897], ["O", 0.0605, 0.2976, 0.8742], ["Y", 0.1871, 0.2563, 0.924], ["Y", 0.2662, 0.77, 0.6799], ["Y", 0.64, 0.1386, 0.5436], ["O", 0.5156, 0.4665, 0.8158], ["O", 0.4691, 0.5405, 0.5828], ["O", 0.6852, 0.9574, 0.7561]]}, "structure_after_r2scan": {"lattice_angstrom": [[11.361, 0.0, 0.0], [0.0, 11.361, 0.0], [0.0, 0.0, 31.662]], "sites_fractional": [["Ge", 0.0164, 0.0231, 0.445], ["Ge", 0.228, 0.2264, 0.4469], ["Ge", 0.9789, 0.492, 0.4434], ["Ge", 0.2691, 0.7756, 0.4505], ["Ge", 0.4793, 0.9822, 0.45], ["Ge", 0.7647, 0.2708, 0.4496], ["Ge", 0.5193, 0.5144, 0.4488], ["Ge", 0.7275, 0.7241, 0.451], ["Ge", 0.127, 0.3779, 0.4047], ["Ge", 0.3735, 0.1205, 0.4041], ["Ge", 0.1302, 0.8788, 0.4042], ["Ge", 0.3775, 0.6306, 0.4071], ["Ge", 0.6236, 0.3761, 0.4039], ["Ge", 0.8719, 0.1293, 0.4039], ["Ge", 0.6219, 0.8721, 0.4071], ["Ge", 0.8688, 0.6311, 0.4018], ["Ge", 0.0001, 0.2527, 0.3589], ["Ge", 0.25, 0.0006, 0.3576], ["Ge", 0.0018, 0.7537, 0.3593], ["Ge", 0.2543, 0.5038, 0.3604], ["Ge", 0.499, 0.2492, 0.3597], ["Ge", 0.7479, 0.9978, 0.3606], ["Ge", 0.5004, 0.7499, 0.3594], ["Ge", 0.7493, 0.4986, 0.358], ["Ge", 0.125, 0.125, 0.314], ["Ge", 0.375, 0.375, 0.314], ["Ge", 0.125, 0.625, 0.314], ["Ge", 0.375, 0.875, 0.314], ["Ge", 0.625, 0.125, 0.314], ["Ge", 0.875, 0.375, 0.314], ["Ge", 0.625, 0.625, 0.314], ["Ge", 0.875, 0.875, 0.314], ["Ge", 0.0, 0.0, 0.2691], ["Ge", 0.25, 0.25, 0.2691], ["Ge", 0.0, 0.5, 0.2691], ["Ge", 0.25, 0.75, 0.2691], ["Ge", 0.5, 0.0, 0.2691], ["Ge", 0.75, 0.25, 0.2691], ["Ge", 0.5, 0.5, 0.2691], ["Ge", 0.75, 0.75, 0.2691], ["Ge", 0.125, 0.375, 0.2243], ["Ge", 0.375, 0.125, 0.2243], ["Ge", 0.125, 0.875, 0.2243], ["Ge", 0.375, 0.625, 0.2243], ["Ge", 0.625, 0.375, 0.2243], ["Ge", 0.875, 0.125, 0.2243], ["Ge", 0.625, 0.875, 0.2243], ["Ge", 0.875, 0.625, 0.2243], ["Ge", 0.0, 0.25, 0.1794], ["Ge", 0.25, 0.0, 0.1794], ["Ge", 0.0, 0.75, 0.1794], ["Ge", 0.25, 0.5, 0.1794], ["Ge", 0.5, 0.25, 0.1794], ["Ge", 0.75, 0.0, 0.1794], ["Ge", 0.5, 0.75, 0.1794], ["Ge", 0.75, 0.5, 0.1794], ["Ge", 0.125, 0.125, 0.1346], ["Ge", 0.375, 0.375, 0.1346], ["Ge", 0.125, 0.625, 0.1346], ["Ge", 0.375, 0.875, 0.1346], ["Ge", 0.625, 0.125, 0.1346], ["Ge", 0.875, 0.375, 0.1346], ["Ge", 0.625, 0.625, 0.1346], ["Ge", 0.875, 0.875, 0.1346], ["Ge", 0.0021, 0.9938, 0.0902], ["Ge", 0.2503, 0.2507, 0.0877], ["Ge", 0.9979, 0.5031, 0.089], ["Ge", 0.2499, 0.7489, 0.0889], ["Ge", 0.5039, 0.0007, 0.087], ["Ge", 0.7483, 0.2474, 0.0882], ["Ge", 0.5048, 0.4955, 0.0923], ["Ge", 0.749, 0.7545, 0.0889], ["Ge", 0.1194, 0.3796, 0.0429], ["Ge", 0.3822, 0.1281, 0.0418], ["Ge", 0.1229, 0.8699, 0.0422], ["Ge", 0.3823, 0.6196, 0.0489], ["Ge", 0.6207, 0.3745, 0.044], ["Ge", 0.8711, 0.1106, 0.0457], ["Ge", 0.6299, 0.8772, 0.0395], ["Ge", 0.8717, 0.6281, 0.0444], ["Ge", 0.0119, 0.2206, 0.0047], ["Ge", 0.2382, 0.0131, 0.0023], ["Ge", 0.9799, 0.762, 0.9963], ["Ge", 0.272, 0.4895, 0.0026], ["Ge", 0.4754, 0.2807, 0.996], ["Ge", 0.7778, 0.9773, 0.9928], ["Ge", 0.5241, 0.7185, 0.0036], ["Ge", 0.732, 0.5154, 0.0022], ["O", 0.4519, 0.7599, 0.9555], ["Ti", 0.3808, 0.9842, 0.6857], ["O", 0.8782, 0.7933, 0.7302], ["O", 0.983, 0.82, 0.5631], ["O", 0.0677, 0.9276, 0.7569], ["O", 0.8443, 0.5009, 0.7504], ["Ti", 0.9978, 0.9162, 0.7028], ["Y", 0.8637, 0.9735, 0.7879], ["O", 0.0498, 0.7923, 0.6694], ["O", 0.6208, 0.6122, 0.9826], ["O", 0.2446, 0.5327, 0.6428], ["O", 0.8799, 0.0307, 0.717], ["O", 0.944, 0.9686, 0.4891], ["O", 0.6328, 0.6098, 0.4693], ["Y", 0.918, 0.0821, 0.8993], ["O", 0.5098, 0.2228, 0.5815], ["Ti", 0.8679, 0.8862, 0.5296], ["Y", 0.9045, 0.733, 0.8803], ["O", 0.516, 0.0076, 0.9651], ["O", 0.1597, 0.6814, 0.7339], ["O", 0.7061, 0.7124, 0.8947], ["Ti", 0.5136, 0.3077, 0.7851], ["Y", 0.1093, 0.3973, 0.6045], ["O", 0.0201, 0.6996, 0.9461], ["O", 0.7607, 0.0459, 0.9435], ["O", 0.7774, 0.2094, 0.879], ["O", 0.8022, 0.6424, 0.8233], ["O", 0.9797, 0.5529, 0.882], ["O", 0.569, 0.9293, 0.8895], ["O", 0.9647, 0.0919, 0.8288], ["O", 0.0557, 0.0267, 0.6659], ["O", 0.2185, 0.595, 0.8802], ["O", 0.0989, 0.0612, 0.9113], ["O", 0.7885, 0.4336, 0.8554], ["Ti", 0.3737, 0.1626, 0.8478], ["O", 0.536, 0.2045, 0.8406], ["Ti", 0.2449, 0.2837, 0.7591], ["O", 0.8743, 0.3812, 0.4611], ["O", 0.0941, 0.4209, 0.939], ["O", 0.2324, 0.2685, 0.5785], ["Y", 0.0208, 0.1942, 0.6994], ["O", 0.3818, 0.3819, 0.7526], ["Ti", 0.3165, 0.6073, 0.597], ["O", 0.7396, 0.2511, 0.5047], ["Y", 0.2029, 0.9386, 0.8793], ["O", 0.3466, 0.3664, 0.9787], ["O", 0.2065, 0.7284, 0.5956], ["O", 0.015, 0.5922, 0.7927], ["Ti", 0.7108, 0.8066, 0.7227], ["O", 0.415, 0.8404, 0.7085], ["O", 0.4158, 0.7118, 0.6308], ["O", 0.9853, 0.5157, 0.5795], ["O", 0.2844, 0.8693, 0.7915], ["O", 0.5444, 0.2562, 0.9486], ["Y", 0.1631, 0.7126, 0.8045], ["O", 0.6882, 0.3669, 0.79], ["O", 0.9931, 0.5386, 0.4958], ["Ti", 0.5286, 0.7073, 0.6728], ["Ti", 0.0494, 0.2285, 0.8188], ["Ti", 0.5058, 0.2168, 0.6401], ["O", 0.3741, 0.8803, 0.4703], ["O", 0.7428, 0.4403, 0.6758], ["Ti", 0.8815, 0.5141, 0.8092], ["O", 0.8865, 0.8727, 0.9733], ["O", 0.7698, 0.9854, 0.5548], ["Y", 0.6913, 0.1055, 0.7142], ["Y", 0.899, 0.3821, 0.9101], ["O", 0.4533, 0.5647, 0.8898], ["Ti", 0.1037, 0.5676, 0.9206], ["Ti", 0.8019, 0.3209, 0.6432], ["Y", 0.3817, 0.3623, 0.5448], ["O", 0.5317, 0.3827, 0.653], ["O", 0.1782, 0.3519, 0.8045], ["Ti", 0.6037, 0.4787, 0.6154], ["O", 0.9653, 0.3043, 0.6435], ["Y", 0.6052, 0.1244, 0.9076], ["O", 0.6119, 0.6874, 0.733], ["Ti", 0.1453, 0.1893, 0.5392], ["Y", 0.8814, 0.4092, 0.5354], ["Y", 0.3218, 0.4652, 0.8405], ["Y", 0.6305, 0.557, 0.8544], ["Ti", 0.3544, 0.662, 0.9146], ["O", 0.543, 0.0536, 0.4928], ["O", 0.2915, 0.0484, 0.7281], ["O", 0.309, 0.2846, 0.8758], ["O", 0.1316, 0.0489, 0.5616], ["Y", 0.443, 0.7281, 0.7696], ["O", 0.9597, 0.2274, 0.952], ["O", 0.2499, 0.5937, 0.9599], ["O", 0.4135, 0.6148, 0.7044], ["O", 0.7416, 0.3963, 0.5927], ["Y", 0.1141, 0.9118, 0.6078], ["O", 0.1132, 0.1661, 0.7633], ["Ti", 0.2096, 0.0028, 0.7747], ["O", 0.9236, 0.3204, 0.8025], ["O", 0.3232, 0.6172, 0.8011], ["O", 0.3627, 0.242, 0.6567], ["O", 0.6268, 0.6151, 0.6405], ["O", 0.1943, 0.7207, 0.4931], ["O", 0.7533, 0.1373, 0.7874], ["O", 0.0642, 0.8181, 0.855], ["O", 0.2786, 0.9461, 0.954], ["O", 0.5707, 0.7328, 0.8241], ["O", 0.2782, 0.9257, 0.6486], ["O", 0.3781, 0.1976, 0.7875], ["Y", 0.9833, 0.6322, 0.7242], ["O", 0.8048, 0.8963, 0.8505], ["O", 0.2401, 0.5114, 0.5584], ["Ti", 0.7755, 0.2605, 0.8222], ["O", 0.2699, 0.2575, 0.4994], ["Y", 0.0838, 0.6539, 0.5426], ["O", 0.0168, 0.2842, 0.5486], ["O", 0.5961, 0.2769, 0.7308], ["O", 0.3397, 0.8005, 0.8885], ["O", 0.7989, 0.4619, 0.9575], ["O", 0.1126, 0.1316, 0.4694], ["O", 0.2233, 0.0777, 0.8288], ["Y", 0.3603, 0.4257, 0.6866], ["Ti", 0.4379, 0.9215, 0.9311], ["Ti", 0.7409, 0.3792, 0.7302], ["O", 0.7027, 0.197, 0.6466], ["O", 0.4654, 0.4349, 0.4909], ["O", 0.3861, 0.0547, 0.8907], ["O", 0.1802, 0.3314, 0.7084], ["O", 0.518, 0.07, 0.673], ["O", 0.8349, 0.2626, 0.7131], ["O", 0.7918, 0.7702, 0.4989], ["O", 0.6448, 0.8347, 0.6729], ["Ti", 0.6561, 0.8259, 0.8602], ["O", 0.1516, 0.1459, 0.9906], ["O", 0.0413, 0.2685, 0.8744], ["Y", 0.1719, 0.2375, 0.9244], ["Y", 0.2548, 0.7332, 0.6766], ["Y", 0.6444, 0.1214, 0.5417], ["O", 0.5016, 0.4364, 0.8194], ["O", 0.4677, 0.5087, 0.5851], ["O", 0.6806, 0.9331, 0.755]]}, "definitions": "The barrier for holes is the channel's valence edge less the insulator's, and that for electrons is the insulator's conduction edge less the channel's. By our own rule, the glass's valence edge passes over one filled level for every 20 anions, which in oxides usually puts it 0.2 to 0.7 eV under the highest, and with nitrogen can put it further. Its conduction edge passes over up to as many empty levels that are spread over fewer than ten atoms.", "run_times": ["r²SCAN and HSE06 on the channel's crystal in our DFT code (8 atoms): 44 s on 16 vCPUs (Intel Xeon).", "melt, quench and vibrations of the glass with PET-MAD, 6 runs (99 atoms): 2,020 to 2,360 s each on 4 vCPUs (AMD EPYC).", "r²SCAN relaxation of the glass in our DFT code, 6 runs (99 atoms): 101 to 805 s each on 16 vCPUs (AMD EPYC, Intel Xeon).", "levels of the glass in our DFT code, once with HSE06 and twice with dielectric-dependent PBE0, 6 runs (99 atoms): 215 to 1,195 s each on 16 vCPUs (AMD EPYC, Intel Xeon).", "melt and quench of the insulator on the channel with PET-MAD, 10 runs (225 atoms): 624 to 1,137 s each on 16 vCPUs (AMD EPYC, Intel Xeon).", "r²SCAN relaxation of the stack in our DFT code, 10 runs (225 atoms): 252 to 705 s each on 16 vCPUs (AMD EPYC, Intel Xeon)."]}